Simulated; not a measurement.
{"formula": "Mg2HgF6", "space_group": "P-31m", "property": "spin–orbit splittings at the band edges", "method": {"name": "r²SCAN with spin–orbit coupling", "program": "dft", "known_error": "In our tests on 11 semiconductors with no atom heavier than tellurium, r²SCAN's split-off energies were typically 5% under the measured ones (in Carrier and Wei, arXiv:cond-mat/0403409), while its gaps are usually too narrow, and its spin splittings have had only one test against measurement (Sakano et al., arXiv:1205.3005)."}, "notes": ["The bands, and so the gap, were made self-consistent with spin–orbit coupling, with no atom moved.", "The crystal has an inversion, which with time reversal keeps every level twofold, so no band's spins are split.", "The remaining notes are on the crystal's structure and ground state.", "The gap of a halide in r²SCAN is typically 25 to 35% too narrow, by our tests.", "With spin–orbit coupling a gap in r²SCAN is usually too narrow, so it needn't be nearer the real one than the gap without."], "structure": {"cell": {"a": 5.236, "c": 4.81}, "sites": [["Mg", "2c", "1/3", "2/3", 0], ["Hg", "1b", 0, 0, 0.5], ["F", "6k", 0.3614, 0, 0.2197]], "relaxed_in": "r²SCAN", "starting_structure": "a calculated one from the Alexandria database"}, "values": {"r²SCAN_gap_without_the_coupling_eV": 3.6, "r²SCAN_gap_with_the_coupling_eV": 3.49, "valence_top_at": "M", "conduction_bottom_at": "Γ", "valence_spin_splitting_meV": 0, "valence_spin_splitting_coefficient_α_eV_Å": 0, "conduction_spin_splitting_meV": 0, "conduction_spin_splitting_coefficient_α_eV_Å": 0}, "ground_state": {"method": "r²SCAN", "program": "dft", "energy_above_hull_meV_per_atom": 35, "magnetic_order": "none"}, "notes_on_the_results": {"notes": ["Without the coupling, the valence edge at M has three levels within 906 meV. With it, the second pair of levels there lies 485 meV lower than the first, and the third 1.02 eV lower. The closest fit to one threefold level has a split-off energy of 455 meV. That doesn't count as a value, since levels so far apart may be unrelated, and fit by chance.", "Without the coupling, the conduction edge isn't a threefold level that lies clear of the other bands, so it gets no split-off energy."]}, "run_times": {"this_property": ["r²SCAN+SOC single point with band energies (9 atoms, 96 k-points, with a search for the band edges over many further k-points): 6 s on 16 vCPUs (Intel Xeon)."]}}